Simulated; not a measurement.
{"property": "adsorption energy", "adsorbate": "CF3COOH", "adsorbate_name": "trifluoroacetic acid", "adsorbate_formula": "C2HF3O2", "surface": "bare C54-TiSi₂(001)", "series": ["Adsorption of the carboxylic acids, RCOOH, on bare C54-TiSi₂(001), changing the group R", "Adsorption of CF3COOH on bare silicides and aluminides, changing the compound"], "definition": "The energy of the slab with one adsorbate, less those of the relaxed clean slab and the free adsorbate, so that a negative one means binding. It has no zero-point, thermal or spin–orbit term.", "method": "Plane-wave PAW DFT, with a dipole correction and Gaussian smearing of 0.2 eV, extrapolated to none. r²SCAN+rVV10 relaxed the slabs at a cutoff of 570 eV with a shifted 2×2 mesh, and their energies are single points with a Γ-centred 3×3 mesh. rev-vdW-DF2, vdW-DF2 and optB88-vdW each relaxed the lowest structure and its references again, with no search of its own (so a looser form may be lower in it) and with the slab scaled to its own lattice, at 510 eV (570 for vdW-DF2 and optB88-vdW). The free adsorbate is in a box, at Γ with 0.01 eV of smearing. The DFT code's cutoffs are the middle of a smooth edge, and its single points have its search for lower electronic states. The slab's runs have no spin.", "slab": "The slab was cut from the bulk crystal, with 4 atomic layers. The lowest 2 are held at the bulk's places. Its cell has 32 Ti and 64 Si, and one adsorbate on one side, which is 0.64 per nm².", "search": "The learned potential PET-MAD with D3 and another learned potential proposed poses from 240 starts and 48 further moves. DFT took a few steps in 10 trials, and went on to relax 2. The search was for the whole molecule, and didn't look for its reactions, whose products may lie much lower. Starts were put in contact, so a barrier may lie between the gas and a structure here.", "known_errors": "This sort of face wasn't checked against measurements. On others r²SCAN+rVV10 mostly bound small adsorbates too strongly, with mean errors of 23% for atoms, radicals and CO on bare metals, 31% for other molecules there and 41% on bare conducting compounds. Against the RPA on its own structures, on Cu, Ru, Mo and TiN, r²SCAN+rVV10 bound molecules more strongly by 0.42 eV on average (44%, in 38 cases), and atoms and radicals by 0.45 eV (12%, in 17). rev-vdW-DF2 did so by 21% and 13%. In 70 random cases, two searches that were at least as thorough as this one differed by over 0.05 eV in five (by up to 1.2 eV, or about 50%), and in a sixth only one of them found a minimum with the molecule whole. So a lower structure is missed in a few per cent or more. In 25 cases, 1.3 to 2 times the area moved the energy by 0.02 eV on average (1%), and 0.19 at most. On ten metallic faces two more held layers moved CO's and O's energies by 0.06 eV on average (2%), and by 0.13 at most.", "notes": ["This four-layer slab takes a slight (2×1) distortion, which is calculated and not a measured one.", "The energies here count from a higher, metastable form."], "adsorption_energy_eV": {"r²SCAN+rVV10": -2.68, "rev-vdW-DF2": -2.44, "vdW-DF2": null, "optB88-vdW": -2.51}, "why_null": {"vdW-DF2": "The slab doesn't keep its form in that functional, where atoms of the clean one moved by up to 1.0 Å."}, "agreement": "The 3 functionals agree on the sign. They span 0.24 eV, or 9% of r²SCAN+rVV10's value.", "log10_of_the_desorption_rate_per_s": {"about": "Only an estimate, which takes the binding energy for the barrier. Its prefactor of 1e16 per second is assumed, and could be off by two or three powers of ten. Each 0.1 eV of error in the energy is about another, and r²SCAN+rVV10 mostly binds too strongly, so the true rate is probably higher, and may lie outside the range. A reaction may come first.", "150 °C": {"r²SCAN+rVV10": -16, "range_over_the_functionals": [-16, -13]}, "300 °C": {"r²SCAN+rVV10": -8, "range_over_the_functionals": [-8, -5]}}, "in_r²SCAN+rVV10": {"geometry": {"about": "A bond here is a distance within 0.4 Å of the sum of two covalent radii, or 0.3 Å with H.", "binding": "1 of its O is bonded to 1 Ti of the surface; 1 of its O is bonded to 1 Si and 1 Ti of the surface; 1 of its C is bonded to 1 Si of the surface.", "bonds_to_the_surface": {"adsorbate O (which had bonds to 1 C and 1 H) to surface Ti": {"ang": [2.19], "bond_index_ICOBI": [0.28]}, "adsorbate O (which had bonds to 1 C) to surface Ti": {"ang": [2.32], "bond_index_ICOBI": [0.23]}, "adsorbate O (which had bonds to 1 C) to surface Si": {"ang": [1.84], "bond_index_ICOBI": [0.49]}, "adsorbate C (which had bonds to 1 C and 2 O) to surface Si": {"ang": [2.0], "bond_index_ICOBI": [0.66]}}, "height_of_its_lowest_O_over_the_outermost_Si_and_Ti_ang": 1.52, "its_most_changed_bonds_free_and_adsorbed_ang": {"C–O": [[1.194, 1.404], [1.335, 1.452]], "C–C": [[1.545, 1.525]], "C–F": [[1.326, 1.34], [1.34, 1.353], [1.34, 1.34]]}, "largest_move_in_the_slab_but_for_H_ang": {"Ti": 0.14}, "shortest_distance_to_its_periodic_images_ang": 8.86}, "parts_of_the_energy_eV": {"straining_the_slab": 0.19, "straining_the_adsorbate": 3.48, "joining_the_two_in_those_shapes": -6.35}, "rVV10's_term_within_the_whole_eV": -0.38, "bader_charges_e": {"net_on_the_adsorbate's_atoms": -1.62, "at_its_closest_bonds_before_and_after": {"adsorbate O (which had bonds to 1 C and 1 H)": [-1.14, -1.17], "surface Ti": [1.23, 1.33], "adsorbate O (which had bonds to 1 C)": [-1.18, -1.36], "adsorbate C (which had bonds to 1 C and 2 O)": [1.75, 0.46]}}, "dipole_of_the_free_adsorbate_debye": 2.21, "work_function_clean_and_covered_eV": [3.84, 3.89], "d_band_centre_of_the_clean_site_from_the_fermi_level_eV": {"Ti": 0.96}, "other_relaxed_structures": [{"binding": "2 of its O are each bonded to 1 Ti of the surface; 1 of its C is bonded to 1 Si of the surface.", "closest_bonds": ["adsorbate O (which had bonds to 1 C) to surface Ti, 1.98 Å", "adsorbate O (which had bonds to 1 C and 1 H) to surface Ti, 2.20 Å"], "energy_from_the_same_zero_eV": -2.54}], "structure": {"about": "In Å, from the slab's nearest atom, with z along the outward normal.", "cell_ang": [[12.547, 0.0, 0.0], [-1.763, 12.492, 0.0], [0.0, 0.0, 27.0]], "adsorbate": ["O -0.90 -2.17 1.99", "C 0.52 -2.02 1.75", "O 0.83 -0.67 1.50", "C 1.23 -2.42 3.04", "F 0.68 -1.81 4.11", "F 1.15 -3.74 3.25", "F 2.52 -2.08 3.01", "H -1.19 -1.54 2.68"], "nearest_atoms_of_the_slab": ["Si 0.00 0.00 0.00", "Si 0.91 -3.00 0.05", "Ti -1.85 -2.33 0.03", "Ti 2.63 -0.65 0.03", "Si 1.70 1.98 -0.01", "Si 3.41 -3.15 -0.05", "Si -0.87 -4.95 -0.01", "Si -2.55 0.16 -0.05", "Ti 0.41 -1.51 -2.05", "Ti 1.83 -5.44 -0.07"]}}, "as_the_other_functionals_relaxed_it": {"rev-vdW-DF2": {"lattice_longer_by_percent": 0.6, "bond_from_its_O_to_Ti_ang": 2.2}, "optB88-vdW": {"lattice_longer_by_percent": 1.0, "bond_from_its_O_to_Ti_ang": 2.21}}, "orbital_levels_from_the_vacuum_eV": {"about": "An empty level within 1.2 eV of the vacuum is left out.", "r²SCAN+rVV10": {"free_adsorbate": {"highest_filled": -7.88, "lowest_empty": -2.14}}}, "runs_below": "They are those on the slab with its adsorbate, and any that ran out of memory. The references' had like inputs, and are left out with their warnings. The first steps were stopped after six on purpose, which the DFT code can call a failure.", "run_times": ["relaxations with a learned potential, and not DFT (104 atoms): 36 s on one shared H100.", "search for poses with the learned potential PET-MAD-S 1.6.0 and D3 (104 atoms): 679 s on 16 vCPUs (Intel Xeon).", "r²SCAN+rVV10 first steps from several poses in the DFT code, 3 runs (104 atoms): 767 to 1,882 s each on 8 vCPUs (Intel Xeon).", "r²SCAN+rVV10 relaxation (104 atoms): 145 s on 8 vCPUs (AMD EPYC).", "r²SCAN+rVV10 single point, 2 runs (104 atoms): 728 to 1,084 s each on 16 vCPUs (Intel Xeon).", "rev-vdW-DF2 relaxation (104 atoms): 262 s on 8 vCPUs (Intel Xeon).", "rev-vdW-DF2 single point (104 atoms): 116 s on 16 vCPUs (Intel Xeon).", "vdW-DF2 relaxation (104 atoms): 660 s on 8 vCPUs (Intel Xeon).", "vdW-DF2 single point (104 atoms): 95 s on 16 vCPUs (AMD EPYC).", "optB88-vdW relaxation (104 atoms): 519 s on 8 vCPUs (Intel Xeon).", "optB88-vdW single point (104 atoms): 83 s on 16 vCPUs (AMD EPYC)."]}